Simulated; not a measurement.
{"formula": "KDy(SeO4)2", "space_group": "P-3", "property": "relaxed structure and formation energy", "method": {"name": "r²SCAN", "program": "our DFT code", "known_error": "On compounds of trivalent lanthanides with 4f in the core in our tests, it missed measured volumes by 1.5% and five formation enthalpies by 0.1 eV per atom on average. Its competing phases and elements may have used any of our builds. Put on one zero, their energies agreed within 0.13 meV per atom in nine of ten, but about one magnetic run in fifty ended in another state."}, "notes": ["A learned potential took the relaxation's first steps, and DFT finished it. No distortion of lower symmetry was looked for, except any that an order of spins or orbitals brings, so the crystal may be unstable against one.", "The hull is built from a list of measured and predicted phases of these elements, in the same method. Most of those were relaxed by a learned potential and then loosely by DFT, which in a few left the potential's cell as it was.", "A label such as O1 counts that element's sites, in the structure's order.", "Dy is calculated as trivalent, with its 4f electrons held in the core, so their moment and levels are left out. Its PAW file is pslibrary's, regenerated with an added f projector that was set by agreement with VASP.", "Holding 4f in the core leaves false steps in formation energy from one lanthanide to the next. In our tests against measurement, and relative to La₂O₃, the sesquioxides in plain r²SCAN are bound too weakly by 0.4 eV for each Pr, 0.25 for Nd and 0.1 for Sm, and too strongly by up to 0.1 for Tb to Er and 0.2 for Tm. Gd's and Lu's, with 4f in the valence, are 0.15 and 0.2 too weak on that scale. The steps are smaller in alloys. The energy above the hull mostly cancels these steps. A frozen 4f shell overstates the lanthanides' contraction. In our r²SCAN tests against measured cells, insulators' volumes were typically 2% too large with Pr or Nd and 1 to 2% too small with Dy to Tm, against 0.5% too large with Y, La or Lu.", "The gap in r²SCAN is usually too narrow, but the 4f levels that are left out, above all Pr's and Tb's, can really lie inside a wide gap, and make the real one narrower still."], "values": {"formation_energy_eV_per_atom": -1.686, "energy_above_hull_meV_per_atom": 34, "band_gap_eV": 4.78, "gap_is_direct": false, "least_direct_gap_eV": 4.81, "density_g_per_cm3": 4.0, "volume_Å3_per_atom": 16.85, "magnetic_order_without_4f_moments": "none", "dimensions_of_bonding": 3, "is_polar": false, "nearest_neighbours_Å": {"Se–O": 1.61, "Dy–O": 2.23, "K–O": 3.06}, "neighbours": {"K": "12 O (6 at 3.06 and 6 at 3.17 Å) [distorted KO₁₂ cuboctahedron]", "Dy": "6 O at 2.23 Å [DyO₆ octahedron, angles 85 to 95°]", "Se": "4 O (1 at 1.61 and 3 at 1.65 Å) [SeO₄ tetrahedron]", "O1": "1 Se at 1.61 Å and 3 K at 3.17 Å", "O2": "1 Se at 1.65 Å, 1 Dy at 2.23 Å and 1 K at 3.06 Å"}, "shortest_distances_of_other_pairs_Å": {"K–Dy": 3.92}, "lowest_mixture_of_other_formulas": [{"formula": "Dy2(SeO4)3", "space_group": "Pbcn", "share_of_atoms": 0.708, "formation_energy_eV_per_atom": -1.733, "structure_is_from": "the Materials Project"}, {"formula": "K2SeO4", "space_group": "Pnma", "share_of_atoms": 0.292, "formation_energy_eV_per_atom": -1.55, "structure_is_from": "the Materials Project"}], "energy_above_that_mixture_meV_per_atom": -6}, "measured": ["Measured on KDySe2O8 (Pna21): volume 14.55 Å³/atom (diffraction)."], "structure": {"cell": {"a": 5.455, "c": 7.847}, "sites": [["K", "1a", 0, 0, 0], ["Dy", "1b", 0, 0, 0.5], ["Se", "2d", "1/3", "2/3", 0.246], ["O", "2d", "1/3", "2/3", 0.0407], ["O", "6g", 0.0933, 0.3548, 0.3211]], "relaxed_in": "r²SCAN", "before_relaxation": {"source": "a calculated one from the Alexandria database", "space_group": "P-3", "cell": {"a": 5.525, "c": 8.291}, "sites": [["K", "1a", 0, 0, 0], ["Dy", "1b", 0, 0, 0.5], ["Se", "2d", "1/3", "2/3", 0.259], ["O", "2d", "1/3", "2/3", 0.0611], ["O", "6g", 0.0914, 0.3529, 0.3299]]}}, "notes_on_the_results": {"notes": ["Through its 6 O, Dy shares corners with 6 Se. Through its 4 O, Se shares corners with 3 Dy. That count leaves out K.", "The formation energy is relative to bcc K, hcp Dy (taken without spin, though weak 5d moments would lower that metal by about 20 meV per atom in r²SCAN with 4f frozen), trigonal Se and O₂ molecules.", "The crystal lies 34 meV per atom above another structure of this formula, in space group Pna2_1. That structure has a formation energy of −1.720 eV per atom and 14.3 Å³ per atom, and is listed with 96 atoms in its primitive cell. On its own mesh of k-points, that structure's gap is 4.7 eV in r²SCAN. The Materials Project or the COD lists a sample in that space group.", "No moments survive from a start with parallel spins.", "The band gap is indirect, from a point near k = (0.33, 0.33, 0.08) to Γ. The least direct gap lies at Γ. Here k is in the reciprocal axes of the conventional cell."]}, "run_times": {"relaxation_and_ground_state": ["The learned potential PET-OMat, first guess at the structure, which DFT may not use (12 atoms): 11 s on 4 vCPUs (AMD EPYC).", "Our DFT code, r²SCAN single point, 2 runs (12 atoms): 11 s (48 k-points, spin-polarised) and 23 s (192 k-points) on 4 vCPUs (Intel Xeon).", "Our DFT code, r²SCAN relaxation (12 atoms, 48 k-points, 9 steps): 27 s on 4 vCPUs (Intel Xeon).", "Our DFT code, r²SCAN single point with band energies, 2 runs (12 atoms, 48 k-points): 23 s (bands at 40 k-points) and 25 s (bands at 53 k-points) on 4 vCPUs (Intel Xeon).", "Together these used 8.0 vCPU-minutes."]}}